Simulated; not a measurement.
{"formula": "Sr2InO3Br", "space_group": "P4/nmm", "property": "effective masses", "method": {"name": "r²SCAN+rVV10 without spin–orbit coupling or phonons, as the bare bands' conductivity masses, averaged over each edge's carriers at 300 K", "program": "The DFT code and BoltzTraP2 26.3.1", "known_error": "In our tests against HSE06 with spin–orbit coupling, r²SCAN's mean masses were 8% off for the electrons of 12 semiconductors and 13% off for the holes of nine, which were mostly too light."}, "notes": ["A carrier's mass is the harmonic mean over directions.", "The distance to the next band is the least at one k-point, among the states within 0.1 eV of the edge.", "Values are capped at 50 mₑ. A heavier mass is only rough, and the interpolation's noise can make it far too light.", "The remaining notes are on the crystal's structure and ground state.", "The gap in r²SCAN+rVV10 is typically 20 to 30% too narrow, by our tests."], "caution": "Some of these results are doubtful; see the notes after them.", "structure": {"origin_choice": 2, "cell": {"a": 4.134, "c": 14.795}, "sites": [["Sr", "2c", 0.25, 0.25, 0.0911], ["Sr", "2c", 0.25, 0.25, 0.3364], ["In", "2c", 0.25, 0.25, 0.7928], ["O", "2c", 0.25, 0.25, 0.933], ["O", "4f", 0.75, 0.25, 0.2319], ["Br", "2c", 0.25, 0.25, 0.5773]], "relaxed_in": "r²SCAN+rVV10", "starting_structure": "a calculated one, made by putting other elements into a structure from the Materials Project or the Crystallography Open Database and relaxing it with the learned potential PET-OMat"}, "values": {"electron_mass_mₑ": 0.36, "electron_masses_by_direction_mₑ": {"in the ab plane": 0.31, "along c": 0.56}, "electron_density_of_states_mass_mₑ": 0.36, "effective_density_of_conduction_states_at_300_K_per_cm3": 5.5e+18, "conduction_bottom_at": "Γ", "distance_to_the_next_conduction_band_eV": 0.33, "hole_mass_mₑ": 0.87, "hole_masses_by_direction_mₑ": {"in the ab plane": 0.58, "along c": "over 50"}, "hole_density_of_states_mass_mₑ": 2.2, "effective_density_of_valence_states_at_300_K_per_cm3": 8.3e+19, "valence_top_at": "A", "distance_to_the_next_valence_band_eV": 0.0}, "ground_state": {"method": "r²SCAN+rVV10", "program": "dft", "energy_above_hull_meV_per_atom": 25, "magnetic_order": "none"}, "notes_on_the_results": {"notes": ["Holes, whose edge lies at A: 0.58 mₑ in the ab plane and over 22000 along c, with a harmonic mean of 0.87. Their density-of-states mass, with all bands and valleys, is 2.22 mₑ. Two bands meet at the edge, to within 5 meV.", "HSE06 puts the valence top at M, so the holes' masses may differ from these.", "The remaining notes are on the crystal's structure and ground state.", "The crystal's strongest bonds, judged by their lengths, formed layers before its relaxation, and now form a three-dimensional network."]}, "run_times": {"this_property": ["r²SCAN+rVV10 single point with band energies, 2 runs (14 atoms, 32 k-points): 6 s (bands at 1 k-point) and 10 s (bands at 30 k-points) on 4 vCPUs (Intel Xeon).", "r²SCAN+rVV10 single point with band energies, 5 runs (14 atoms, 32 k-points): from 7 s (bands at 54 k-points) to 15 s (bands at 87 k-points) on 16 vCPUs (Intel Xeon), summing to 57 s.", "BoltzTraP2, band interpolation and Boltzmann transport (14 atoms, 4 bands, 252 irreducible k-points): 6 s on 4 vCPUs (Intel Xeon).", "Together these used 17 vCPU-minutes."]}}